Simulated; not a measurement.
{"property": "adsorption energy", "adsorbate": "N", "adsorbate_name": "nitrogen atom", "adsorbate_formula": "N", "surface": "bare IrO₂(110)", "series": ["Adsorption of single atoms on bare IrO₂(110), changing the element", "Adsorption of NHx on bare IrO₂(110), changing the number of H", "Adsorption of N on the bare (110) faces of rutile oxides, changing the metal"], "definition": "The energy of the slab with one adsorbate, less those of the relaxed clean slab and the free adsorbate, so that a negative one means binding. It has no zero-point, thermal or spin–orbit term.", "method": "Plane-wave PAW DFT, with a dipole correction and Gaussian smearing of 0.2 eV, extrapolated to none. r²SCAN+rVV10 relaxed the slabs at a cutoff of 570 eV with a shifted 2×2 mesh, and their energies are single points with a Γ-centred 3×3 mesh. rev-vdW-DF2, vdW-DF2 and RPBE each relaxed the lowest structure and its references again, with no search of its own (so a looser form may be lower in it) and with the slab scaled to its own lattice, at 510 eV (570 for vdW-DF2). The free adsorbate is in a box, at Γ with 0.01 eV of smearing. The DFT code's cutoffs are the middle of a smooth edge, and its single points have its search for lower electronic states. The slab's runs have no spin, and that with the adsorbate was tested for a magnetic state.", "slab": "The slab was cut from the bulk crystal, with 3 trilayers. The lowest is held at the bulk's places. Its cell has 72 O and 36 Ir, and one adsorbate on one side, which is 0.83 per nm².", "search": "The learned potential PET-MAD with D3 and another learned potential proposed poses from 128 starts and 8 further moves. DFT took a few steps in 11 trials, and went on to relax 4. The search didn't look for reactions with the surface or for sites beneath it, which may lie lower. Starts were put in contact, so a barrier may lie between the gas and a structure here.", "known_errors": "Against 5 measured energies of small molecules on RuO₂, IrO₂ and TiN, r²SCAN+rVV10 failed our check. It missed them by 0.47 eV on average (41% of their mean), mostly binding too strongly. The other methods' errors in the energies were 31% in rev-vdW-DF2, 17% in vdW-DF2 and 36% in RPBE. Against the RPA on its own structures, on Cu, Ru, Mo and TiN, r²SCAN+rVV10 bound molecules more strongly by 0.42 eV on average (44%, in 38 cases), and atoms and radicals by 0.45 eV (12%, in 17). rev-vdW-DF2 did so by 21% and 13%. In 70 random cases, two searches that were at least as thorough as this one differed by over 0.05 eV in five (by up to 1.2 eV, or about 50%), and in a sixth only one of them found a minimum with the molecule whole. So a lower structure is missed in a few per cent or more. In 25 cases, 1.3 to 2 times the area moved the energy by 0.02 eV on average (1%), and 0.19 at most. On ten metallic faces two more held layers moved CO's and O's energies by 0.06 eV on average (2%), and by 0.13 at most.", "notes": ["This thin slab shears by about 0.2 Å across its rows, which a thick one may not."], "adsorption_energy_eV": {"r²SCAN+rVV10": -3.57, "rev-vdW-DF2": -3.99, "vdW-DF2": -3.77, "RPBE": -3.8}, "the_same_from_half_of_N2_eV": {"r²SCAN+rVV10": 1.22, "rev-vdW-DF2": 1.17, "vdW-DF2": 1.34, "RPBE": 1.26}, "lower_product_from_another_start": {"about": "So in r²SCAN+rVV10 the whole adsorbate is at best metastable. The barrier to this wasn't calculated and may be high, and other products may lie lower.", "binding": "It has become NO (with O from the slab, bonded to the surface's Ir). Within the slab 2 Ir–O bonds opened.", "energy_from_the_same_zero_eV": {"r²SCAN+rVV10": -4.33, "rev-vdW-DF2": -4.74, "vdW-DF2": -4.37, "RPBE": -4.52}}, "in_r²SCAN+rVV10": {"geometry": {"about": "A bond here is a distance within 0.4 Å of the sum of two covalent radii, or 0.3 Å with H.", "binding": "It is bonded to 1 Ir and 1 O of the surface. Within the slab 1 Ir–O bond opened.", "bonds_to_the_surface": {"adsorbate N to surface Ir (which had 6 O among its neighbours)": {"ang": [1.88], "bond_index_ICOBI": [0.98]}, "adsorbate N to surface O (which had bonds to 2 Ir)": {"ang": [1.24], "bond_index_ICOBI": [1.52]}}, "height_of_its_lowest_N_over_the_outermost_O_ang": 0.48, "largest_move_in_the_slab_but_for_H_ang": {"O": 0.81}, "shortest_distance_to_its_periodic_images_ang": 11.4}, "parts_of_the_energy_eV": {"straining_the_slab": 2.13, "joining_the_two_in_those_shapes": -5.7}, "rVV10's_term_within_the_whole_eV": -0.08, "bader_charges_e": {"net_on_the_adsorbate's_atoms": 0.03, "at_its_closest_bonds_before_and_after": {"surface Ir (which had 6 O among its neighbours)": [1.93, 1.79], "surface O (which had bonds to 2 Ir)": [-0.81, -0.53]}}, "work_function_clean_and_covered_eV": [6.08, 5.99], "d_band_centre_of_the_clean_site_from_the_fermi_level_eV": {"Ir": -1.77}, "moments_muB": {"free_adsorbate": 3.0, "clean_slab": 0.0, "slab_with_the_adsorbate": 0.0, "of_which_on_the_adsorbate_by_hirshfeld": 0.0}, "vibrations": {"about": "Harmonic and unscaled. The slab is fixed but for atoms bonded to the adsorbate (unless 6.5 or more times as heavy as their partner), so some modes are partly the slab's. The zero-point change is with all of it fixed. The adsorbed list has only modes with over 12% of their kinetic energy on the adsorbate. Modes against the surface are rough, and those under 100 cm⁻¹ aren't listed.", "adsorbed_per_cm": [1334], "change_of_zero_point_energy_on_adsorption_eV": 0.13}, "other_relaxed_structures": [{"binding": "It is bonded to 3 Ir and 1 O of the surface. Within the slab 2 Ir–O bonds opened.", "closest_bonds": ["adsorbate N to surface Ir (which had 5 O among its neighbours), 1.98 Å", "adsorbate N to surface Ir (which had 6 O among its neighbours), 1.99 Å"], "energy_from_the_same_zero_eV": -3.46}, {"binding": "It is bonded to 1 Ir of the surface.", "closest_bonds": ["adsorbate N to surface Ir (which had 5 O among its neighbours), 1.67 Å"], "energy_from_the_same_zero_eV": -3.37}], "structure": {"about": "In Å, from the slab's nearest atom, with z along the outward normal.", "cell_ang": [[11.395, 0.0, 0.0], [-4.374, 10.522, 0.0], [0.0, 0.0, 26.0]], "adsorbate": ["N 1.03 -0.69 0.00"], "nearest_atoms_of_the_slab": ["O 0.00 0.00 0.00", "Ir 1.83 -1.26 -1.59", "O 3.19 -2.14 -0.53", "O 0.70 -2.88 -1.62", "O 2.89 0.41 -1.69", "Ir -0.94 0.59 -1.66", "O 0.47 -0.32 -2.81", "O -1.96 -1.09 -1.62", "O 0.22 2.18 -1.69", "Ir 2.22 2.29 -1.80", "Ir -1.29 -2.97 -1.80"]}}, "as_the_other_functionals_relaxed_it": {"rev-vdW-DF2": {"lattice_longer_by_percent": 0.6, "bond_from_its_N_to_Ir_ang": 1.89}, "vdW-DF2": {"lattice_longer_by_percent": 3.3, "bond_from_its_N_to_Ir_ang": 1.94}, "RPBE": {"lattice_longer_by_percent": 1.7, "bond_from_its_N_to_Ir_ang": 1.9}}, "orbital_levels_from_the_vacuum_eV": {"about": "An empty level within 1.2 eV of the vacuum is left out.", "r²SCAN+rVV10": {"free_adsorbate": {"highest_filled": -8.85, "lowest_empty": -3.11}}}, "runs_below": "They are those on the slab with its adsorbate, and any that ran out of memory. The references' had like inputs, and are left out with their warnings. The first steps were stopped after six on purpose, which the DFT code can call a failure.", "run_times": ["relaxations with a learned potential, and not DFT (109 atoms): 13 s on one shared H100.", "search for poses with the learned potential PET-MAD-S 1.6.0 and D3 (109 atoms): 566 s on 16 vCPUs (AMD EPYC).", "r²SCAN+rVV10 first steps from several poses in the DFT code, 4 runs (109 atoms): 265 to 1,313 s each on 8 vCPUs (AMD EPYC, Intel Xeon).", "r²SCAN+rVV10 relaxation, 3 runs (109 atoms): 149 to 190 s each on 8 vCPUs (AMD EPYC, Intel Xeon).", "r²SCAN+rVV10 forces at displaced structures, for vibrations, in the DFT code (109 atoms): 2,880 s on 8 vCPUs (Intel Xeon).", "r²SCAN+rVV10 single point (109 atoms): 2,049 s on 16 vCPUs (AMD EPYC).", "r²SCAN+rVV10 single point, 3 runs (109 atoms): 854 to 1,111 s each on 8 vCPUs (Intel Xeon).", "run in the DFT code that needed more memory: 406 s on 8 vCPUs (AMD EPYC).", "rev-vdW-DF2 relaxation, 2 runs (109 atoms): 191 to 284 s each on 8 vCPUs (Intel Xeon).", "rev-vdW-DF2 single point, 2 runs (109 atoms): 84 to 199 s each on 8 vCPUs (AMD EPYC, Intel Xeon).", "vdW-DF2 relaxation, 2 runs (109 atoms): 319 to 483 s each on 8 vCPUs (Intel Xeon).", "vdW-DF2 single point, 2 runs (109 atoms): 54 to 247 s each on 16 vCPUs (AMD EPYC, Intel Xeon).", "RPBE relaxation, 2 runs (109 atoms): 157 to 520 s each on 8 vCPUs (Intel Xeon).", "RPBE single point, 2 runs (109 atoms): 208 to 276 s each on 8 vCPUs (Intel Xeon)."]}